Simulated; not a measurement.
{"formula": "Ti3PtC2", "space_group": "P6_3/mmc", "property": "electric field gradients and quadrupole couplings", "method": {"name": "r²SCAN", "program": "dft", "known_error": "In our tests on 74 crystals, 83 quadrupole couplings of various elements lay typically 10% from the measured ones, and within 25% four times in five, though small ones can be far off."}, "notes": ["Spin–orbit coupling is left out, which can move the gradients at and beside Pt. In our tests it moved some heavy elements' by next to nothing, and Bi's in Bi₂Se₃ by over half."], "caution": "Some of these results are doubtful; see the notes after them.", "values": {"sites": null}, "structure": {"cell": {"a": 3.041, "c": 18.176}, "sites": [["Ti", "2a", 0, 0, 0], ["Ti", "4f", "1/3", "2/3", 0.1332], ["Pt", "2b", 0, 0, 0.25], ["C", "4f", "1/3", "2/3", 0.5713]], "relaxed_in": "r²SCAN", "starting_structure": "a calculated one, made by putting other elements into a structure from the Materials Project or the Crystallography Open Database and relaxing it with the learned potential PET-OMat"}, "ground_state": {"method": "r²SCAN", "program": "dft", "energy_above_hull_meV_per_atom": 36, "magnetic_order": "none"}, "notes_on_the_results": {"notes": ["The gradients are for atoms at rest. Vzz is the tensor's principal value of largest size, in 10²¹ V/m², and η its asymmetry. A site's number counts its element's sites in the structure's order. None is given as a value, since a gradient at Pt didn't settle.", "The gradient at Pt didn't settle, since its Vzz of about +10.40 changes by 3.25 on a coarser mesh of k-points.", "Vzz at other sites: Ti1 −0.33, Ti2 +0.35, C +0.26.", "At another element's site that isn't called unsure, a coarser mesh of k-points may change the gradient by up to a quarter, or by 0.04 × 10²¹ V/m² where it is small."]}, "run_times": {"this_property": ["r²SCAN single point with electric field gradients (12 atoms, 1,764 k-points, 800 eV cutoff): 22 s on 16 vCPUs (AMD EPYC).", "r²SCAN single point with electric field gradients (12 atoms, 768 k-points, 800 eV cutoff): 32 s on 4 vCPUs (AMD EPYC).", "Together these used 8.0 vCPU-minutes."]}}